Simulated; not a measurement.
{"formula": "BaCO3", "space_group": "R3m", "property": "large polarons", "method": {"name": "r²SCAN, by Fröhlich's model and Feynman's solution of it, from the band masses, the Born charges and the vibrations at Γ", "program": "dft", "known_error": "In our tests on six simple semiconductors and halides, the electrons' coupling lay within 20% of the value that follows from measurements in five (listed by Devreese, arXiv:cond-mat/0004497) and was half of it in CuCl (whose measured phonon we took from memory), and holes, edges of d or f bands and compounds of Pb, Bi or Po weren't tested."}, "notes": ["Masses are in electron masses, at the polar phonons' energy from each band edge, and α is the Fröhlich coupling. The model leaves out short-range forces, which can trap a carrier whatever its α.", "Here k is in the reciprocal vectors of the cell that is given.", "The remaining notes are on the crystal's structure and ground state.", "A real form can lie above another if it is made at high pressure or temperature. DFT can also misrank two forms, as r²SCAN puts rutile above anatase, and hcp Co above bcc.", "The gap in r²SCAN is typically 20 to 30% too narrow, by our tests."], "structure": {"cell": {"a": 5.359, "c": 9.034}, "sites": [["Ba", "3a", 0, 0, 0], ["C", "3a", 0, 0, 0.4413], ["O", "9b", 0.1388, 0.8612, 0.4384]], "relaxed_in": "r²SCAN", "starting_structure": "a calculated one from the Materials Project"}, "values": {"electron_frohlich_coupling": 4.41, "electron_polaron_binding_meV": 204, "electron_polaron_mass_m_e": 3.0, "hole_frohlich_coupling": 7.64, "hole_polaron_binding_meV": null, "hole_polaron_mass_m_e": null, "mean_longitudinal_polar_phonon_meV": 44}, "ground_state": {"method": "r²SCAN", "program": "dft", "energy_above_hull_meV_per_atom": 21, "magnetic_order": "none"}, "notes_on_the_results": {"notes": ["ε∞ is 2.78 and ε₀ is 7.87, and 1/ε∞ − 1/ε₀, as a mean over directions, is 0.234. The longitudinal polar modes that screen most lie between 31 and 186 meV. One mean stands for them only roughly.", "Electrons, at a point near k = (0, 0, 0.3): the conductivity mass is 1.0, and α uses ⟨√m⟩² = 1.0. Summed over the polar modes, α is 4.41, and with a mean phonon of 43 meV the length √(ħ/2mω) is 9.3 Å. The polaron is bound by 204 meV, and its mass is 3.0.", "Holes, at the zone-boundary point k = (0, 0, 1.5): the conductivity mass is 2.7, and α uses ⟨√m⟩² = 2.9. Summed over the polar modes, α is 7.64, and with a mean phonon of 43 meV the length √(ħ/2mω) is 5.5 Å. The polaron is bound by 387 meV, and its mass is 110. By direction and band, the masses run from about 2.0 to 7.6 or more, so one mass stands for them only roughly. The polaron's binding and mass count as no value, since so strongly coupled a carrier may well trap itself and hop, which a large polaron's model doesn't describe.", "The remaining notes are on the crystal's structure and ground state.", "The crystal lies 21 meV per atom above another structure of this formula, a measured one (COD 9013804) in space group Pnma."]}, "run_times": {"this_property": ["r²SCAN DFPT Γ-point phonons, permittivity and Born charges with their ground state (5 atoms, 175 k-points, further k-points of its own for the field's response): 23 s on 4 vCPUs (Intel Xeon).", "r²SCAN single point with band energies, 3 runs (5 atoms, 175 k-points): from 4 s (bands at 1 k-point) to 12 s (bands at 204 k-points) on 4 vCPUs (AMD EPYC), summing to 23 s.", "Together these used 3.1 vCPU-minutes."]}}